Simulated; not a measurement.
{"formula": "Fe2Ni5Ir", "space_group": "Pbam", "property": "Bader charges", "method": {"name": "r²SCAN, with Bader's analysis of the density", "program": "our DFT code", "known_error": "In our tests on over 100 crystals, our DFT code's and VASP's mean charges of an element differed by 0.01 e in the median, and by about 0.3 e at most, in perchlorates, where our DFT code's match a calculation with all the electrons."}, "notes": ["A Bader charge is not an oxidation state: in a salt it's usually smaller, and in an alloy it also counts how the atoms share the space.", "Our own script averages the atoms' charges, and gives any maximum of the density on a bond between two like atoms of a non-metal or metalloid to those atoms.", "Electrons between the atoms, as in an electride, count as an atom's unless the density has a maximum there.", "The values leave out spin–orbit coupling.", "The remaining notes are on the crystal's structure and ground state.", "r²SCAN puts the magnetic metals Cr, Fe and Co too low in energy beside many of their compounds, so one that has been made can seem unstable, most of all where that element is among its competing phases.", "r²SCAN can give a metal moments that are too large, or that the real one lacks, and can choose the wrong order."], "values": {"mean_charges_e": {"Fe": 0.61, "Ni": -0.08, "Ir": -0.81}, "mean_basin_volumes_Å3": {"Fe": 9.9, "Ni": 11.0, "Ir": 16.8}}, "structure": {"cell": {"a": 5.079, "b": 10.142, "c": 3.555}, "sites": [["Fe", "4g", 0.2467, 0.1284, 0], ["Ni", "2b", 0, 0, 0.5], ["Ni", "4g", 0.2407, 0.8719, 0], ["Ni", "4h", 0.0066, 0.2484, 0.5], ["Ir", "2d", 0, 0.5, 0.5]], "relaxed_in": "r²SCAN", "starting_structure": "a calculated one from the Alexandria database"}, "ground_state": {"method": "r²SCAN", "program": "our DFT code", "energy_above_hull_meV_per_atom": 1, "magnetic_order": "ferromagnetic"}, "run_times": {"this_property": ["Our DFT code, r²SCAN single point with Bader charges (16 atoms, 512 k-points, spin-polarised): 66 s on 16 vCPUs (AMD EPYC)."]}}